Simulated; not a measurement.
{"formula": "TiCrRuGa", "space_group": "F-43m", "property": "plasma frequency and Fermi velocity", "method": {"name": "r²SCAN", "program": "The DFT code and BoltzTraP2 26.3.1", "known_error": "In our tests on 28 metals, its plasma frequencies missed the measured ones by 13% in the median and were mostly too high, most of all in the magnets Fe and FeSn, at 1.7 and 2.6 times the measured."}, "notes": ["BoltzTraP2 interpolated the bands from 1903 irreducible k-points. The sums over the Fermi surface are at 300 K, without spin–orbit coupling. The plasma frequency is Drude's, unscreened. All electrons are taken to have one mean free path λ, which isn't calculated. Correlations that make electrons heavier are left out.", "These are the figures of the magnetic order that is given, and can change much with that order.", "The remaining notes are on the crystal's structure and ground state.", "r²SCAN can give a metal moments that are too large, or that the real one lacks, and can choose the wrong order."], "caution": "Some of these results are doubtful; see the notes after them.", "structure": {"cell": {"a": 6.089}, "sites": [["Ti", "4a", 0, 0, 0], ["Cr", "4c", 0.25, 0.25, 0.25], ["Ru", "4d", 0.75, 0.75, 0.75], ["Ga", "4b", 0.5, 0.5, 0.5]], "relaxed_in": "r²SCAN", "starting_structure": "a calculated one from the Open Quantum Materials Database"}, "values": {"plasma_frequency_eV": 0.7, "rms_fermi_velocity_1e5_m_per_s": 2.58, "resistivity_times_mean_free_path_1e-16_ohm_m2": 317, "spin_polarisation_of_current_percent": 54}, "ground_state": {"method": "r²SCAN", "program": "dft", "energy_above_hull_meV_per_atom": 0, "magnetic_order": "ferromagnetic"}, "notes_on_the_results": {"notes": ["The mean plasma frequency is 0.61 eV for the majority spin and 0.34 eV for the minority spin, which add in squares. In these sums the two spins have 0.01 and 0.03 states per eV and atom, with root-mean-square velocities of 4.52 and 1.43 × 10⁵ m/s. With one relaxation time, the current's spin polarisation is 54%, in favour of the majority spin.", "In this method it has few carriers, whose number rests on a slight overlap of the bands, so these figures are only rough."]}, "run_times": {"this_property": ["r²SCAN single point with band energies, 7 runs (4 atoms, 16×16×16 k-mesh, spin-polarised): from 17 s (bands at 56 k-points) to 66 s (bands at 320 k-points) on 4 vCPUs, summing to 4.7 min.", "r²SCAN single point with band energies, 3 runs (4 atoms, 16×16×16 k-mesh, spin-polarised): from 15 s (bands at 752 k-points) to 18 s (bands at 951 k-points) on 16 vCPUs (AMD EPYC), summing to 49 s.", "BoltzTraP2, band interpolation and Boltzmann transport, 5 runs (4 atoms): from 5 s (6 bands, 56 irreducible k-points) to 63 s (7 bands, 1,903 irreducible k-points) on 4 vCPUs (AMD EPYC), summing to 99 s.", "Together these used 38 vCPU-minutes."]}}